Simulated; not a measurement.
{"series": "The size of Ti on a site of Ni in metals", "what_changes": "the host", "about": "These values are gathered from the members' own records, and the series may have further members that aren't given here. A pair of members is compared in the methods that have both. The methods disagree on it if two put it in opposite orders, each by more than any stated margin, and it's otherwise too close to tell if one is within that margin. Signs are counted likewise. A percentage is null where the mean size is within the margin. Agreement between methods doesn't show that they're right.", "quantities": [{"quantity": "the relaxation volume, in Å³", "methods_and_checks": ["Plane-wave PAW DFT, from supercells' stresses, with each method on its own lattice. On about 4×4×4 k-points the main method (PBEsol, or RPBE in Fe, Co and Ni) missed 63 measured volumes of solutes and vacancies in elemental metals by just over 25% of their mean size on average, with every clear sign right, which narrowly fails a mark that was set beforehand. It was worst in iron and for both vacancies that were checked, whose contractions came out about twice the measured ones. No compound was checked. The series' departures from straight lines depend on the k-mesh, and are unsure."], "members": [{"member": "B2 NiAl", "PBEsol": 9.2, "r²SCAN": 9.7, "RPBE": 9.8}, {"member": "fluorite-type NiSi2", "PBEsol": 10.7, "r²SCAN": 13.1, "RPBE": 11.8}, {"member": "orthorhombic NiSi", "PBEsol": 8.6, "r²SCAN": 9.4, "RPBE": 9.3}], "agreement": {"margin": 0.7, "all methods": {"on_each_member's_sign": {"agree": 3, "disagree": 0}, "on_each_pair's_order": {"agree": 2, "disagree": 0, "too_close_to_tell": 1}}, "r²SCAN against PBEsol": {"on_each_member's_sign": {"agree": 3, "disagree": 0}, "on_each_pair's_order": {"agree": 2, "disagree": 0, "too_close_to_tell": 1}, "mean_difference": 1.23, "mean_absolute_difference_as_percent_of_the_mean_size": 13.0, "mean_absolute_difference_in_changes_between_members_as_percent_of_their_mean_size": 90.5}, "RPBE against PBEsol": {"on_each_member's_sign": {"agree": 3, "disagree": 0}, "on_each_pair's_order": {"agree": 2, "disagree": 0, "too_close_to_tell": 1}, "mean_difference": 0.8, "mean_absolute_difference_as_percent_of_the_mean_size": 8.4, "mean_absolute_difference_in_changes_between_members_as_percent_of_their_mean_size": 23.8}}}]}